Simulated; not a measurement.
{"formula": "YbPtP", "space_group": "P-6m2", "property": "electron–phonon coupling and superconductivity", "method": {"name": "An attempt at harmonic phonons and their coupling to the electrons by linear response in r²SCAN, without spin–orbit coupling, and then at the isotropic Eliashberg equations, with an assumed μ* of 0.13, the conventional value (arXiv:cond-mat/9604124), which we take at the phonons' root mean square energy", "program": "dft", "known_error": "In our tests on 39 superconductors it gave 0.3 to 5.5 times the measured transition temperature, and typically 1.3 times, on 20 its λ was typically 1.5 times the value inferred from experiment, and a few metals that hardly superconduct, or don't, got transitions of up to 12 K, but no crystal in those tests has f electrons among its bands."}, "notes": ["The DFT code relaxed the crystal again in r²SCAN, where its volume is the same. Linear response gave its harmonic phonons and their coupling to the electrons, on a mesh that stands for a supercell 16 Å wide. The electrons' smearing of 0.4 eV, with which the phonons were calculated, can hide a weak charge-density wave. For the sums over the Fermi surface, the phonons and their coupling were interpolated onto a much denser mesh.", "The remaining notes are on the crystal's structure and ground state.", "A real form can lie above another if it is made at high pressure or temperature. DFT can also misrank two forms, as r²SCAN puts rutile above anatase, and hcp Co above bcc.", "r²SCAN binds trivalent Yb too weakly, by about 0.6 eV for each Yb atom beyond its usual error, and divalent YbCl₂ by 0.4, in our tests against measurement. It also puts Yb's filled 4f levels too high, which narrows the gap of a compound of divalent Yb or closes it."], "caution": "Some of these results are doubtful; see the notes after them.", "values": {"electron_phonon_coupling_lambda": null, "superconducting_temperature_K": null}, "structure": {"cell": {"a": 4.072, "c": 3.994}, "sites": [["Yb", "1a", 0, 0, 0], ["Pt", "1d", "1/3", "2/3", 0.5], ["P", "1f", "2/3", "1/3", 0.5]], "relaxed_in": "r²SCAN", "starting_structure": "a calculated one from the Materials Project"}, "ground_state": {"method": "r²SCAN", "program": "dft", "energy_above_hull_meV_per_atom": 12, "magnetic_order": "antiferromagnetic"}, "notes_on_the_results": {"notes": ["No value is given. The ground state has moments, which a run in PBEsol didn't keep, and this calculation is of the crystal without them.", "The run's numbers follow all the same. They may be far off.", "Coupling: λ = 0.35, with 1.00 states per eV per atom at r²SCAN's Fermi level. The density of states is averaged over much less than 0.1 eV, and a mean over that range differs from it. The phonons that couple have a logarithmic mean of 12.4 meV and a root mean square of 17.8 meV, so λ⟨ω²⟩ = 110 meV². That product goes inversely as the mass of the atoms that move, so it weighs light atoms most, and compares the strength of scattering only between crystals of like masses. The highest phonon is 45.3 meV.", "Phonons under 11.2 meV give half of λ. By wavevector, the 35% of the zone that couples most strongly gives half. The three lowest of the 9 branches give 39%. By the atoms that move, Yb gives 0.12, Pt gives 0.11 and P gives 0.12.", "Transition: the isotropic Eliashberg equations give none down to 0.1 K with an assumed repulsion of μ* = 0.13, and 0.20 K with 0.10. The anisotropic equations, which let the gap vary over the Fermi surface as it can in a clean crystal, and follow the density of states away from the Fermi level, give 0.20 K.", "The coupling makes the electrons 1 + λ = 1.35 times as heavy, and with that their heat capacity over the temperature is γ = 9.51 mJ/(mol K²) per formula unit. The bands alone give a plasma energy of E = 3.8 eV and a Fermi speed of v = 0.32 × 10⁶ m/s, in the mean over directions. With no isotropic transition, no gap, penetration depth or coherence length is given.", "With an eighth of the points on the mesh for the Fermi surface, λ comes out 5% lower. That is usually mostly the coarser mesh's own error, and no error bar. The full mesh's density of states is within 3% of the converged one. There were 2 runs, in which the phonons' mesh, the k-points and the Fermi surface's mesh stood for supercells of the following widths. At 12, 36 and 96 Å, the interpolated phonons lacked their usual correction, and λ was 0.35. The run at 16, 32 and 112 Å gave this result. The usual correction of the interpolated phonons, from a finer mesh of k-points, couldn't be had, so they are interpolated plainly, which can put λ a fifth or more off.", "r²SCAN treats the f electrons of Yb as ordinary band electrons, which is wrong where they are nearly localised. Their repulsion, which is left out, makes them heavier, and can break pairs or bind them without phonons, so the real heat capacity and transition may be quite different. Semilocal functionals put Yb's filled 4f levels too high, which makes metals of some of its compounds that are really insulators, and this may be one. Spin–orbit coupling is left out, which may matter with Yb and Pt.", "The remaining notes are on the crystal's structure and ground state.", "The crystal lies 12 meV per atom above another structure of this formula, one from OQMD in space group I4_1md.", "DFT often gives a metal weak moments that the real one lacks, so this one's may not be real.", "Spin–orbit coupling takes the ground state's density of states at the Fermi level from 1.34 to 2.79 per eV per atom. So large a change may come from a sharp peak, and is then unreliable.", "Spin–orbit coupling takes the ground state's largest spin moment from 0.34 to 0.12 μB."]}, "run_times": {"this_property": ["r²SCAN single point (3 atoms, 6×6×6 k-mesh): 6 s on 4 vCPUs (Intel Xeon).", "r²SCAN relaxation (3 atoms, 810 k-points, 5 steps): 20 s on 4 vCPUs (Intel Xeon).", "r²SCAN relaxation (3 atoms, 4,352 k-points, 3 steps): 7 s on 16 vCPUs (AMD EPYC).", "r²SCAN DFPT electron–phonon coupling with its ground state, Boltzmann resistivity and Eliashberg equations, 2 runs (3 atoms): 40 min (9×9×9 k-mesh, 3×3×3 q-mesh, 24×24×24 fine k- and q-mesh) and 3.2 h (8×8×8 k-mesh, 4×4×4 q-mesh, 28×28×28 fine k- and q-mesh) on 16 vCPUs.", "Together these used 61 vCPU-hours."]}}